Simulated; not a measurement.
{"film": "amorphous Ga–Zn oxide (Ga:Zn = 2:1)", "defect": "an oxygen vacancy", "method": "Plane-wave PAW DFT in VASP 6.6.1, with the potentials In_d, Ga_d_GW, Zn, O and H, at 450 eV, in a periodic amorphous cell of about 72 metal atoms, made self-consistent at the one k-point (¼, ¼, ¼). Each run begins with a rough one in PBEsol, which in a charged cell gives a BRMIX warning, as it starts from neutral atoms. Every run is a single point at a structure that r²SCAN relaxed in our DFT code, in a cell that a learned potential had quenched. A defect's structure is a minimum from a search about one site. It needn't be the lowest there, nor its charge the stable one. The cell has one defect for about 100 O, and a uniform background cancels any charge. Its O are matched to the perfect film's by the least movement, which also names any vacant site, and a distance from the defect is from the nearest of that site and its H. The O K edge is the absorption of X-rays by one O's 1s electron, in the dipole approximation, as the mean of three polarisations. The cell is made self-consistent, without spin, with a whole 1s electron or half of one taken from that O and from the cell, in the meta-GGA r²SCAN or LAK. With that density held, the empty levels are found at four special k-points. A line's energy is its level, plus the cost in total energy of the whole hole in the same functional, plus one constant for each method, which puts crystalline ZnO's highest peak at 537.6 eV, the median of seven published spectra, which span 1.1 eV. Lines are Gaussians, 1 eV wide at half height, and there are no vibrations or excitations of a second electron. Everything is for 528 to 548 eV. The edge is where the cross-section first reaches 0.25 Mb, the mean energy is weighted by it, and a peak is a maximum that stands out by 3% of the highest. An initial-state shift is the depth of r²SCAN's 1s level with no hole, less the mean in the perfect cell. For that, the levels of the half of the atoms that lie furthest from the defect are aligned with the perfect cell's. The O is the hydroxyl's, or at a vacancy the one within 4 Å whose level the vacancy changes most, up or down. It's compared with the O at the same site of the perfect film. A film's spectrum would be the mean over all its O. The initial-state shifts aren't corrected for the charged defect's periodic images or background. In, Ga and Zn count as bonded to O within 2.65, 2.35 and 2.5 Å, and to H within 2.45, 2.2 and 2.25, and H to O within 1.3.", "film's_making": "The film is modelled by 8 cubic, periodic and stoichiometric cells of 168 atoms, with no surface and no hydrogen of their own. A learned potential cooled each from a melt, at 10 K/ps from 1,900 to 700 K, at no pressure. r²SCAN relaxed the cells to zero pressure, though a cube keeps a shear stress of about 1 GPa, and aged them: it put a vacancy (neutral, and +2) or a proton at each O, or a hydride beside each metal atom, relaxed, undid that and relaxed again, and kept any form that was over 0.04 eV lower with no O–O or metal–metal bond. A wider search can still find lower ones. A sputtered or ALD film isn't made so, and its structure may differ.", "known_errors": "At three sites in r²SCAN with a whole hole, a 3×3×3 mesh in place of the four k-points changed the cross-section by 1% on average, and moved the edge and peaks by at most 0.1 eV, though a faint peak can come or go. No larger cell was tried, and no second code has repeated a spectrum.", "lab_check": "Six measured peaks of crystalline β-Ga₂O₃, In₂O₃ and Mg(OH)₂ were compared with our nearest ones. On the scale that we had fixed beforehand, from the highest peaks of ZnO and MgO, r²SCAN's with a whole hole were 1.0 eV off on average, or 30% of the peaks' spacing, which misses our bar of 15%. That matched different peaks of MgO, so after seeing the spectra we set the scale here on ZnO alone. On it the miss is 0.5 eV (15%) with a whole hole in either functional, which is no fresh test. Half a hole does as well on the oxides, but gives no separate first peak in the hydroxide. The heights weren't checked, and we found no measured spectrum of a film like these or of a defect.", "series": "O K edges: oxygen vacancies in amorphous Ga–Zn oxide (Ga:Zn = 2:1)", "cell": {"name": "cell 5, site 164", "atoms_with_no_defect": "Ga48 Zn24 O96", "side_Å": 12.79, "film's_density_g/cm³": 5.08}, "charge": "+2", "metals_about_the_vacant_site_in_the_perfect_film": "Ga2Zn", "atoms_within_4_Å_of_the_defect_or_described_below,_by_their_numbers_in_this_cell,_xyz_in_Å": "the vacant site: 0.00 0.00 0.00; Ga 15: -1.11 1.49 -0.92; Zn 70: -1.33 -1.37 0.90; O 93: -2.00 -0.30 -0.76; O 127: 0.41 -2.16 0.70; Ga 21: 1.95 -1.23 1.07; O 85: 0.23 2.53 -0.24; O 150: 2.27 0.57 1.11; Zn 52: 1.11 2.11 1.46; O 72: -0.01 -1.62 -2.40; O 136: -2.39 0.02 1.92; Ga 46: -1.51 -0.65 -2.61; O 130: -1.08 1.16 -2.70; O 117: 0.15 1.11 3.00; O 125: -2.53 2.12 0.01; Zn 57: 0.22 -3.14 -1.14; Ga 44: -3.47 0.53 0.43; O 116: 3.12 -1.83 -0.24; Ga 42: -1.70 1.23 3.14; O 110: 3.08 1.50 -1.77; Zn 60: 3.70 -0.28 -1.33; O 157: -2.82 -2.64 0.95; O 144: 2.39 -1.25 2.93", "about_this_form": ["The film doesn't go back once this defect is undone, so its changes include a lasting rearrangement."], "O": "atom 144", "is": "the most changed O within 4 Å", "neighbours_(and_how_many_O_each_metal_has)": "Ga at 1.85 Å (4 O), Ga at 1.87 Å (4 O), Ga at 1.92 Å (4 O)", "from_the_defect_Å": 3.99, "in_the_perfect_film": "Ga at 1.82 Å (4 O), Ga at 1.97 Å (5 O), Ga at 2.11 Å (5 O), Ga at 2.24 Å (5 O)", "moved_from_there_Å": 1.18, "initial-state_shift_in_r²SCAN_eV": 0.42, "of_which_the_change_from_the_perfect_film_eV": 0.78, "absorption_in_the_perfect_film": {"cross-section_in_Mb_at_every_0.5_eV_from_528_eV": {"r²SCAN, whole hole": "0.00 0.00 0.00 0.00 0.00 0.00 0.01 0.04 0.11 0.28 0.53 0.77 0.84 0.78 0.82 0.88 0.79 0.60 0.55 0.61 0.77 0.98 1.10 1.06 1.00 0.88 0.71 0.60 0.49 0.43 0.43 0.42 0.37 0.33 0.31 0.29 0.27 0.29 0.32 0.32 0.29", "r²SCAN, half a hole": "0.00 0.00 0.00 0.00 0.00 0.01 0.03 0.07 0.16 0.29 0.48 0.65 0.69 0.74 0.86 0.90 0.79 0.64 0.58 0.67 0.80 0.95 1.11 1.25 1.34 1.24 1.06 0.84 0.68 0.63 0.59 0.53 0.47 0.42 0.38 0.36 0.36 0.38 0.38 0.35 0.33", "LAK, whole hole": "0.00 0.00 0.00 0.00 0.00 0.00 0.02 0.05 0.14 0.32 0.53 0.70 0.74 0.76 0.86 0.91 0.75 0.56 0.53 0.58 0.74 0.93 1.01 0.99 0.95 0.85 0.70 0.59 0.48 0.42 0.44 0.42 0.37 0.33 0.30 0.28 0.28 0.29 0.31 0.30 0.28"}, "peaks_in_eV_(and_Mb)": {"r²SCAN, whole hole": "533.9 (0.85), 535.5 (0.88), 539.1 (1.10), 547.2 (0.32)", "r²SCAN, half a hole": "535.3 (0.91), 540.0 (1.34)", "LAK, whole hole": "535.4 (0.91), 539.0 (1.01), 547.1 (0.31)"}, "edge_eV": {"r²SCAN, whole hole": 532.43, "r²SCAN, half a hole": 532.37, "LAK, whole hole": 532.33}, "mean_energy_eV": {"r²SCAN, whole hole": 538.94, "r²SCAN, half a hole": 539.38, "LAK, whole hole": 538.95}}, "absorption_with_the_defect": {"cross-section_in_Mb_at_every_0.5_eV_from_528_eV": {"r²SCAN, whole hole": "0.00 0.00 0.00 0.00 0.00 0.00 0.00 0.01 0.03 0.09 0.28 0.57 0.84 1.00 0.99 1.08 1.22 1.18 0.97 0.83 0.81 0.73 0.63 0.57 0.54 0.50 0.46 0.43 0.41 0.44 0.47 0.50 0.49 0.44 0.40 0.39 0.41 0.39 0.35 0.33 0.34", "r²SCAN, half a hole": "0.00 0.00 0.00 0.00 0.00 0.00 0.00 0.01 0.05 0.14 0.27 0.42 0.62 0.69 0.71 0.89 1.24 1.41 1.26 1.17 1.08 0.96 0.87 0.77 0.68 0.62 0.58 0.53 0.53 0.56 0.63 0.65 0.59 0.51 0.48 0.50 0.48 0.43 0.40 0.40 0.40", "LAK, whole hole": "0.00 0.00 0.00 0.00 0.00 0.00 0.00 0.01 0.03 0.11 0.31 0.56 0.79 0.93 0.99 1.15 1.24 1.13 0.89 0.79 0.79 0.69 0.59 0.55 0.52 0.46 0.43 0.41 0.40 0.43 0.45 0.49 0.49 0.45 0.39 0.38 0.40 0.38 0.35 0.33 0.33"}, "peaks_in_eV_(and_Mb)": {"r²SCAN, whole hole": "536.1 (1.23), 543.6 (0.50)", "r²SCAN, half a hole": "536.4 (1.41), 543.3 (0.66)", "LAK, whole hole": "535.9 (1.24), 543.8 (0.50)"}, "edge_eV": {"r²SCAN, whole hole": 532.94, "r²SCAN, half a hole": 532.93, "LAK, whole hole": 532.87}, "mean_energy_eV": {"r²SCAN, whole hole": 539.01, "r²SCAN, half a hole": 539.46, "LAK, whole hole": 539.0}}, "change_from_the_perfect_film_eV": {"edge": {"r²SCAN, whole hole": 0.51, "r²SCAN, half a hole": 0.57, "LAK, whole hole": 0.54}, "mean energy": {"r²SCAN, whole hole": 0.08, "r²SCAN, half a hole": 0.08, "LAK, whole hole": 0.05}}, "run_times": ["r²SCAN ground state, with core levels and field gradients, in VASP, 2 runs (167 to 168 atoms): 621 to 681 s each on 16 vCPUs (AMD EPYC).", "r²SCAN single point with a core hole, and its absorption at that density, in VASP, 2 runs (167 to 168 atoms): 1,492 to 1,540 s each on 16 vCPUs (AMD EPYC).", "r²SCAN single point with half a core hole, and its absorption at that density, in VASP, 2 runs (167 to 168 atoms): 1,431 to 1,459 s each on 16 vCPUs (AMD EPYC).", "LAK single point with a core hole, and its absorption at that density, in VASP, 2 runs (167 to 168 atoms): 1,169 to 1,442 s each on 16 vCPUs (AMD EPYC, Intel Xeon).", "LAK ground state, with core levels and field gradients, in VASP, 2 runs (167 to 168 atoms): 719 to 919 s each on 16 vCPUs (AMD EPYC)."]}